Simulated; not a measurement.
{"formula": "Ba4SnSb4", "space_group": "P4_2/nmc", "property": "lattice thermal conductivity", "of": {"temperature_K": 600}, "method": {"name": "the phonons' Boltzmann equation with three-phonon, four-phonon and isotope scattering, and wave-like tunnelling between branches, on forces from r²SCAN+rVV10", "program": "The DFT code, phono3py 4.13 and FourPhonon 1.3, with our own scripts for the force constants", "known_error": "In our test of r²SCAN near 300 K on 7 crystals with such strongly damped phonons, it was typically a factor of 1.4 from the measured value, and mostly too low."}, "notes": ["The crystal is taken as perfectly ordered, and any mixing of its elements on one kind of site, as in a solid solution, would usually lower the conductivity, and greatly if their masses differ widely.", "The conductivity is a mean over directions, for the perfect lattice as it is at 0 K, whether or not that survives to this temperature.", "The force constants were fitted to the forces in 66 randomly displaced supercells, without the long-range forces of Born charges, for which the crystal's gap in r²SCAN+rVV10 is too narrow.", "The strongest bonds set the cubic forces' share, which says little of a loosely held atom.", "The carriers' medians are weighted by the heat that each mode carries, and that of the free path needn't be the product of the other two. These medians follow whichever modes still carry the heat, so more scattering can raise them.", "Branches are counted from the lowest at each wavevector.", "The phonons' mesh has 441 wavevectors, and a listed mode's share of the heat is that of all its equivalent wavevectors together. The modes nearest Γ also stand for the longer waves that the mesh misses, so their shares, and those of the lowest frequencies, depend on the mesh.", "Tunnelling between branches is in the conductivity, and is left out of the shares of the heat and of the medians.", "Wavevectors q are in the reciprocal axes of the conventional cell.", "The values leave out spin–orbit coupling.", "The remaining notes are on the crystal's structure and ground state.", "With spin–orbit coupling a gap in r²SCAN+rVV10 is usually too narrow, so it needn't be nearer the real one than the gap without."], "caution": "Some of these results are doubtful; see the notes after them.", "structure": {"origin_choice": 2, "cell": {"a": 10.052, "c": 7.316}, "sites": [["Ba", "8g", 0.25, 0.0156, 0.5587], ["Sn", "2a", 0.75, 0.25, 0.75], ["Sb", "8g", 0.25, 0.5144, 0.0378]], "relaxed_in": "r²SCAN+rVV10", "starting_structure": "a calculated one from the Alexandria database"}, "values": {"conductivity_W_per_m_K": 0.62, "conductivity_by_axis_W_per_m_K": {"a": 0.65, "b": 0.65, "c": 0.55}, "isotopically_pure_conductivity_W_per_m_K": 0.62, "conductivity_in_100_nm_grains_W_per_m_K": 0.51, "conductivity_by_axis_within_one_100_nm_grain_W_per_m_K": {"a": 0.54, "b": 0.54, "c": 0.45}, "frequency_below_which_heat_is_carried_in_100_nm_grains_cm-1": {"50%": 30, "90%": 72}, "percent_of_heat_by_the_lowest_three_branches_in_100_nm_grains": 61, "lattice_thermal_diffusivity_mm2_per_s": 0.62, "isochoric_heat_capacity_MJ_per_m3_K": 1.0, "heat_carriers": {"median_free_path_nm": 13, "median_speed_km_per_s": 1.5, "median_lifetime_ps": 7.1, "percent_of_heat_capacity_that_carries_half_the_heat": 0.97}, "frequency_below_which_heat_is_carried_cm-1": {"50%": 25, "90%": 67}, "percent_of_heat_by_frequency_cm-1": {"0 to 10": 9, "10 to 20": 26, "20 to 30": 25, "30 to 40": 14, "40 to 50": 7, "50 to 60": 5, "60 to 70": 6, "70 to 80": 3, "80 to 90": 2, "over 90": 3}, "percent_of_heat_by_branch": {"1": 30, "2": 18, "3": 20, "4": 6, "5": 2, "6": 2, "7 to 54": 22}, "modes_that_carry_the_most_heat": [{"branch": 3, "at": "q = (1/7, 0, 1/9)", "equivalent_wavevectors": 8, "frequency_cm-1": 21, "speed_km_per_s": 3.0, "lifetime_ps": 17, "percent_of_heat": 5.1}, {"branch": 1, "at": "q = (1/7, 0, 0)", "equivalent_wavevectors": 4, "frequency_cm-1": 7, "speed_km_per_s": 1.5, "lifetime_ps": 100, "percent_of_heat": 4.7}, {"branch": 3, "at": "q = (1/7, 0, 0)", "equivalent_wavevectors": 4, "frequency_cm-1": 15, "speed_km_per_s": 3.1, "lifetime_ps": 24, "percent_of_heat": 4.4}, {"branch": 1, "at": "q = (1/7, 1/7, 1/9)", "equivalent_wavevectors": 8, "frequency_cm-1": 13, "speed_km_per_s": 1.6, "lifetime_ps": 39, "percent_of_heat": 2.9}, {"branch": 3, "at": "q = (1/7, 1/7, 1/9)", "equivalent_wavevectors": 8, "frequency_cm-1": 27, "speed_km_per_s": 3.0, "lifetime_ps": 8.2, "percent_of_heat": 2.3}, {"branch": 1, "at": "q = (1/7, 1/7, 0)", "equivalent_wavevectors": 4, "frequency_cm-1": 10, "speed_km_per_s": 1.4, "lifetime_ps": 67, "percent_of_heat": 2.3}, {"branch": 1, "at": "q = (0, 0, 1/9)", "equivalent_wavevectors": 2, "frequency_cm-1": 8, "speed_km_per_s": 1.6, "lifetime_ps": 87, "percent_of_heat": 2.2}, {"branch": 2, "at": "q = (0, 0, 1/9)", "equivalent_wavevectors": 2, "frequency_cm-1": 8, "speed_km_per_s": 1.6, "lifetime_ps": 87, "percent_of_heat": 2.2}], "heat_capacity_weighted_anharmonic_linewidth_percent_of_frequency": 5.0, "cubic_forces_at_classical_thermal_displacements_percent_of_harmonic": 30, "four_phonon_percent_of_heat_carrying_phonons_scattering": 12, "tunnelling_percent_of_conductivity": 23}, "ground_state": {"method": "r²SCAN+rVV10", "program": "dft", "energy_above_hull_meV_per_atom": 16, "magnetic_order": "none"}, "notes_on_the_results": {"notes": ["The conductivity would be 12% higher without four-phonon scattering, and unchanged in the relaxation-time approximation.", "Our own correction for the longest sound waves, which phono3py's mesh samples poorly, gives 10% of the conductivity.", "The grains' walls are taken to scatter every phonon. The conductivity in grains includes 0.14 W/(m K) of tunnelling, which was calculated again with the walls' scattering added to the modes' widths. The values by axis within one grain include tunnelling.", "Tunnelling isn't calculated again for the mean values without four-phonon scattering and with one isotope of each element, but is held at 0.14 W/(m K).", "By the fitted force constants, the lowest optical mode at Γ is 36 cm⁻¹, moving the atoms mostly perpendicular to c, with 57% of its kinetic energy on Ba and 43% on Sb; and the lowest mode of the waves that double the cell, at X, is 24 cm⁻¹, moving the atoms mostly along c, with 46% of its kinetic energy on Ba, 43% on Sb and 11% on Sn. Under 40 cm⁻¹ the fit can be off by tens of cm⁻¹, and can hide a weak instability. A mode can be low because its atoms are heavy, so these shares needn't show which atom is held most loosely.", "At 600 K its phonons are strongly damped. Heat then also shifts their frequencies, which is left out, and can change the value by a third or more.", "A separate calculation of its harmonic spectrum, by frozen waves, found no imaginary mode at its own wavevectors.", "The remaining notes are on the crystal's structure and ground state.", "In r²SCAN+rVV10, a gap as narrow as this crystal's is often half the real one, or less.", "Spin–orbit coupling takes the ground state's density of states at the Fermi level from 0.00 to 0.03 per eV per atom."]}, "run_times": {"this_property": ["Drawing of randomly displaced supercells: 1 s on 4 vCPUs (Intel Xeon).", "r²SCAN+rVV10 single point, 70 runs: from 23 s (54 atoms, 2×2×2 k-mesh) to 4.3 min (90 atoms, 16 k-points) on 16 vCPUs, summing to 88 min.", "phono3py and FourPhonon, phonon Boltzmann transport with three-phonon scattering and randomly sampled four-phonon processes, after a fit of force constants to given forces (18 atoms, 441 three-phonon q-points): 3.2 min on 16 vCPUs (AMD EPYC).", "Together these used 24 vCPU-hours."]}}